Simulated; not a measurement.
{"formula": "Ag4Al", "space_group": "I4/m", "property": "orbital make-up of the electronic states", "method": {"name": "r²SCAN, with Löwdin's projections of the states", "program": "our DFT code", "known_error": "In our tests on 61 crystals, our DFT code and VASP agreed within 0.05 eV on a centre and 1 point on a share nine times in ten, but another choice of orbitals often changes a share by 10 to 60% of itself, and typically moves a centre by 0.1 eV, or by 0.3 for an early metal's d and 0.7 for a metal's p."}, "notes": ["Our DFT code projects the states on free atoms' orbitals, made orthogonal by Löwdin's method, and our own script averages over energy, so counts and shares are approximate.", "A shell's centre is the mean energy of the middle 80% of its filled states, over all its element's atoms, and its marks are the means around their 10% and 90% points. Its count includes its share of the bonds, so a formally empty shell has one too.", "Energies are from the Fermi level, and states are counted down to −12 eV, or −17 for Al 3p. A shell may have gaps between its marks, so its centre is a mean and needn't be a level. Weight in a distant band can pull a mark far out, and the centre too.", "Densities of states are of both spins, and are converged to about 5%, except beside narrow peaks and in dips. Those at the Fermi level are averaged over about 0.1 eV, so beside a steep edge they take in its tail."], "caution": "Some of these results are doubtful; see the notes after them.", "structure": {"cell": {"a": 6.389, "c": 4.11}, "sites": [["Ag", "8h", 0.2016, 0.3944, 0], ["Al", "2a", 0, 0, 0]], "relaxed_in": "r²SCAN", "starting_structure": "a calculated one from the Alexandria database"}, "values": {"filled_shells": {"Ag 4d": {"electrons_per_atom": 9.8, "centre_eV": -5.14, "lower_mark_eV": -6.5, "upper_mark_eV": -3.8}, "Al 3p": {"electrons_per_atom": 2.7, "centre_eV": -3.42, "lower_mark_eV": -6.7, "upper_mark_eV": -0.5}}, "states_at_the_fermi_level_per_eV_per_atom": 0.27, "mean_states_per_eV_per_atom_in_ranges_from_the_fermi_level": {"−1.5 to 0 eV": 0.28, "−0.3 to 0 eV": 0.29, "0 to 0.3 eV": 0.26, "0 to 1.5 eV": 0.25}, "shares_at_the_fermi_level_percent": {"Al 3p": 37, "Ag 4d": 14, "the rest": 49}, "states_at_the_fermi_level_per_eV_per_atom_of_its_element": {"Ag 4d": 0.047, "Al 3p": 0.51}}, "ground_state": {"method": "r²SCAN", "program": "our DFT code", "energy_above_hull_meV_per_atom": 36, "magnetic_order": "none"}, "notes_on_the_results": {"notes": ["Within 1.5 eV of the Fermi level the density of states, per eV and atom and averaged over about 0.1 eV, is highest (0.29) at −0.20 eV. Within 1.5 eV of the Fermi level it is lowest (0.21) at +0.85 eV.", "The rest of the states lies in shells that aren't named, such as most elements' outer s, or in no orbital, as between the atoms. At the Fermi level it is so large that the named shells are a poor description. Most metals' empty p shells aren't projected on, so their neighbours' counts and shares take in part of that weight.", "The remaining notes are on the crystal's structure and ground state.", "The crystal lies 36 meV per atom above another structure of this formula, one built by analogy with a form of Au₄Al, in space group P2_13."]}, "run_times": {"this_property": ["Our DFT code, r²SCAN single point with density of states (5 atoms, 10×10×10 k-mesh, 19×19×19 k-mesh for the density of states): 18 s on 16 vCPUs (Intel Xeon)."]}}